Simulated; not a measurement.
{"material": "amorphous La₂Sr₂O₅ on monolayer MoS₂", "family": "amorphous insulators on monolayer channels", "design": {"channel": "MoS2", "host": "La", "guest": "Sr", "share": 0.5, "nitrogen": 0}, "what": "one periodic stack of partly crystallised La₂Sr₂O₅ and monolayer MoS₂, with two interfaces", "formula": "La24Mo12Sr24H8O64S24", "method": "A stack is periodic, with one perfect trigonal prismatic sheet of 12 formula units between the two faces of a film of the insulator. The film was melted and quenched alone by the learned potential PET-MAD, with every mass set to 25 u, and four hydrogens on each face, which extra anions balance (two H₂O in an oxide). Restraints kept it within 21 Å, the anions apart, and each hydrogen on an anion near its face. That potential, with D3's dispersion, laid the sheet on the film and set the stack's height. Then r²SCAN+rVV10 relaxed its atoms for up to about eight steps at Γ, and r²SCAN at one other k-point lined up the sheet and the film's middle by the potentials at their atoms. The insulator's edges are medians over 6 cells of the glass alone, which PET-MAD quenched and r²SCAN relaxed. They are from PBE0 with 1/ε∞ of exact exchange, in one snapshot of PET-MAD's zero-point and 300 K vibrations. The sheet is cut from the 2H crystal, as r²SCAN+rVV10 relaxes that. Its edges are the free sheet's in HSE06, each moved as spin–orbit coupling moves r²SCAN's. The code is our DFT code, but for the crystal, the spin–orbit shifts and the glass's ε∞, which are VASP's.", "check_against_measurements": {"summary": "This method failed its check, against 20 barriers for holes by photoemission on MoS₂ and WS₂ of one or more layers. A change of insulator was 1.31 eV off (root mean square), where 0.5 was allowed and predicting no change gives 1.28. The values were 1.0 eV off, and the worst, one each of TiO₂ and ZnO, 2.5 eV. Three changes of channel on silica were 0.95 eV off, against 0.57. Six conduction edges by internal photoemission were from 0.4 eV too low to 1.4 eV too high. These figures are from before hydrogen was tethered to the anions in the melt. The channel's gap, which the barrier for electrons subtracts, is unchecked, as are the density, the permittivity and the bonds.", "properties": {}}, "caveats": ["The barriers rest on the dipoles of the film's faces, which the potential and the assumed amount of hydrogen set, and the standard errors leave that out. The potential feels no long-range field, and nothing keeps a film unpolarised. So a stack's barriers are for the film's middle, between faces whose own can differ by 2 eV. An insulator that is grown on a sheet may meet it quite differently, and its screening of the sheet's gap isn't included.", "A stack has a gap if r²SCAN gives it over 0.3 eV at its one k-point. The others are averaged in, and the mean is unsound if they are the majority.", "By our own rule, a cell is partly crystallised if its cations' strongest Bragg peak is over half a perfect crystal's. Glassy ones have 0.15 to 0.4 of it, and some lie between.", "The hybrid's gaps of these glasses can miss those of real films by about 2 eV either way. Silica's is 9.9 eV against a measured 8.9 (Afanas'ev and Stesmans, 2000).", "The quick quench leaves defects in some films, such as molecules of water, or silicon with under four anions."], "this_stack": {"electron_barrier_ev": null, "hole_barrier_ev": null, "r2scan_gap_at_one_k_point_ev": 0.084}, "mean_of_all_stacks": {"electron_barrier_ev": null, "hole_barrier_ev": null, "percent_with_a_gap": 12.5}, "partly_crystallised": true, "strongest_bragg_peak_of_the_cations": 0.513, "closest_pair_across_without_hydrogen": {"atoms": "S–O", "angstrom": 3.05}, "hydrogens_on_no_anion": 0, "oxygens_with_two_or_more_hydrogens": 0, "quench_ps": 15.6, "structure_from_learned_potential": {"lattice_angstrom": [[11.0, 0.0, 0.0], [-5.5, 9.526, 0.0], [0.0, 0.0, 26.714]], "sites_fractional": [["Mo", 0.1711, 0.6529, 0.0536], ["S", 0.8382, 0.3212, 0.9948], ["S", 0.8375, 0.3205, 0.1117], ["Mo", 0.3383, 0.9868, 0.0534], ["S", 0.0033, 0.6522, 0.9972], ["S", 0.0036, 0.653, 0.112], ["Mo", 0.1718, 0.1543, 0.0532], ["S", 0.8382, 0.8192, 0.9937], ["S", 0.834, 0.8193, 0.1102], ["Mo", 0.338, 0.4865, 0.0526], ["S", 0.005, 0.154, 0.9943], ["S", 0.0031, 0.1521, 0.1101], ["Mo", 0.5036, 0.8188, 0.0522], ["S", 0.1704, 0.4871, 0.9947], ["S", 0.1715, 0.4856, 0.1107], ["Mo", 0.5035, 0.3206, 0.0527], ["S", 0.1698, 0.986, 0.9962], ["S", 0.1715, 0.9878, 0.1117], ["Mo", 0.6698, 0.6532, 0.052], ["S", 0.337, 0.3196, 0.9945], ["S", 0.338, 0.3213, 0.111], ["Mo", 0.8372, 0.9855, 0.0516], ["S", 0.5031, 0.6525, 0.9939], ["S", 0.504, 0.6529, 0.1107], ["Mo", 0.6718, 0.1548, 0.0529], ["S", 0.3359, 0.8181, 0.9949], ["S", 0.3384, 0.8202, 0.1111], ["Mo", 0.8362, 0.4856, 0.0536], ["S", 0.5058, 0.1553, 0.9952], ["S", 0.5046, 0.1551, 0.1114], ["Mo", 0.0027, 0.8197, 0.0539], ["S", 0.6709, 0.4864, 0.9943], ["S", 0.6695, 0.4876, 0.1101], ["Mo", 0.0036, 0.3202, 0.053], ["S", 0.6698, 0.9868, 0.9941], ["S", 0.6726, 0.9872, 0.1093], ["O", 0.9603, 0.1309, 0.5366], ["La", 0.7224, 0.8142, 0.6637], ["Sr", 0.1493, 0.8772, 0.26], ["O", 0.1421, 0.2024, 0.8395], ["La", 0.934, 0.9088, 0.5363], ["O", 0.5812, 0.2471, 0.7774], ["O", 0.0454, 0.7062, 0.8838], ["O", 0.6759, 0.8377, 0.5539], ["Sr", 0.3225, 0.4515, 0.8153], ["La", 0.6968, 0.2769, 0.385], ["La", 0.6707, 0.3136, 0.509], ["Sr", 0.5007, 0.2289, 0.6319], ["Sr", 0.8323, 0.3792, 0.2569], ["La", 0.6842, 0.1239, 0.7236], ["O", 0.7264, 0.0106, 0.8631], ["O", 0.2596, 0.8197, 0.5752], ["O", 0.8671, 0.2711, 0.3382], ["La", 0.3923, 0.3081, 0.412], ["O", 0.0102, 0.6182, 0.2734], ["Sr", 0.539, 0.8575, 0.2102], ["Sr", 0.4644, 0.7161, 0.3282], ["O", 0.7616, 0.7171, 0.7342], ["La", 0.6703, 0.7861, 0.8101], ["Sr", 0.7813, 0.7172, 0.2775], ["O", 0.7165, 0.03, 0.6472], ["O", 0.1638, 0.2402, 0.3773], ["O", 0.6989, 0.8887, 0.2744], ["O", 0.8677, 0.5457, 0.7784], ["O", 0.5125, 0.2779, 0.3416], ["O", 0.1227, 0.471, 0.4963], ["Sr", 0.1211, 0.3892, 0.3238], ["Sr", 0.1558, 0.5557, 0.5852], ["O", 0.9181, 0.8126, 0.6156], ["Sr", 0.8651, 0.2252, 0.5969], ["La", 0.1543, 0.8773, 0.6409], ["O", 0.2474, 0.4949, 0.7328], ["La", 0.0298, 0.4928, 0.7359], ["La", 0.0868, 0.995, 0.4002], ["O", 0.2308, 0.9357, 0.3477], ["O", 0.313, 0.1447, 0.2419], ["O", 0.7687, 0.2001, 0.4581], ["O", 0.2185, 0.1676, 0.4752], ["La", 0.7182, 0.6757, 0.414], ["O", 0.1945, 0.0542, 0.5791], ["O", 0.5032, 0.5098, 0.4587], ["Sr", 0.8932, 0.0983, 0.2222], ["O", 0.8072, 0.6738, 0.5065], ["O", 0.7269, 0.3357, 0.6778], ["O", 0.8958, 0.8331, 0.8381], ["O", 0.5909, 0.8102, 0.4138], ["O", 0.5915, 0.5887, 0.3409], ["O", 0.9163, 0.2393, 0.7515], ["O", 0.8717, 0.4394, 0.557], ["O", 0.4812, 0.168, 0.4476], ["Sr", 0.5805, 0.1334, 0.8566], ["Sr", 0.1839, 0.5823, 0.2235], ["La", 0.5003, 0.8965, 0.5952], ["O", 0.0625, 0.6286, 0.6613], ["O", 0.9637, 0.9128, 0.222], ["O", 0.8284, 0.5119, 0.417], ["O", 0.3402, 0.0019, 0.8961], ["O", 0.4278, 0.7018, 0.8155], ["O", 0.1161, 0.9915, 0.7109], ["O", 0.5664, 0.0272, 0.3576], ["O", 0.3602, 0.5284, 0.5623], ["O", 0.3908, 0.2987, 0.7073], ["O", 0.4506, 0.9624, 0.7881], ["Sr", 0.0121, 0.2525, 0.4541], ["O", 0.1731, 0.7286, 0.7619], ["Sr", 0.9961, 0.6113, 0.4864], ["O", 0.4853, 0.325, 0.5525], ["O", 0.1169, 0.3208, 0.6274], ["La", 0.2741, 0.786, 0.8416], ["La", 0.3717, 0.9012, 0.4051], ["Sr", 0.3535, 0.6207, 0.4658], ["O", 0.6176, 0.5597, 0.6384], ["La", 0.1023, 0.0051, 0.8768], ["La", 0.3946, 0.7703, 0.7307], ["Sr", 0.7706, 0.007, 0.3536], ["O", 0.1495, 0.8654, 0.4578], ["O", 0.4375, 0.8763, 0.4899], ["La", 0.321, 0.0215, 0.5146], ["La", 0.6366, 0.4565, 0.7384], ["O", 0.6712, 0.4798, 0.2332], ["Sr", 0.4487, 0.3965, 0.2776], ["O", 0.7961, 0.3447, 0.8735], ["O", 0.6657, 0.123, 0.2219], ["O", 0.9125, 0.8077, 0.354], ["Sr", 0.0335, 0.6612, 0.36], ["Sr", 0.9429, 0.2424, 0.8432], ["La", 0.6785, 0.9663, 0.4812], ["Sr", 0.3704, 0.4822, 0.6585], ["O", 0.1212, 0.5003, 0.8362], ["La", 0.795, 0.5354, 0.8602], ["La", 0.5845, 0.5788, 0.5489], ["La", 0.9909, 0.796, 0.7648], ["La", 0.2139, 0.2723, 0.5529], ["La", 0.3479, 0.0866, 0.7518], ["O", 0.348, 0.8354, 0.25], ["O", 0.1893, 0.9517, 0.8137], ["Sr", 0.8362, 0.5547, 0.626], ["O", 0.331, 0.5314, 0.2721], ["O", 0.4715, 0.7318, 0.6545], ["O", 0.0169, 0.3355, 0.239], ["O", 0.8808, 0.9597, 0.443], ["Sr", 0.105, 0.2098, 0.7099], ["Sr", 0.4652, 0.076, 0.2865], ["O", 0.4075, 0.993, 0.6754], ["O", 0.5899, 0.1249, 0.5614], ["O", 0.2519, 0.6576, 0.3845], ["O", 0.5914, 0.531, 0.8193], ["O", 0.6474, 0.8921, 0.7397], ["H", 0.6441, 0.1526, 0.1908], ["H", 0.667, 0.4825, 0.1972], ["H", 0.9645, 0.8901, 0.1873], ["H", 0.2897, 0.1489, 0.2075], ["H", 0.7242, 0.9872, 0.898], ["H", 0.0601, 0.5113, 0.8594], ["H", 0.3535, 0.9975, 0.9314], ["H", 0.0531, 0.687, 0.9186]]}, "structure_after_r2scan": {"lattice_angstrom": [[11.0, 0.0, 0.0], [-5.5, 9.526, 0.0], [0.0, 0.0, 26.714]], "sites_fractional": [["Mo", 0.1742, 0.592, 0.0533], ["S", 0.8406, 0.2594, 0.9941], ["S", 0.8414, 0.2602, 0.1124], ["Mo", 0.3397, 0.9262, 0.0536], ["S", 0.0062, 0.591, 0.9958], ["S", 0.0057, 0.5913, 0.1116], ["Mo", 0.174, 0.0931, 0.0536], ["S", 0.8414, 0.7595, 0.9944], ["S", 0.8394, 0.758, 0.1115], ["Mo", 0.3401, 0.4266, 0.0529], ["S", 0.0068, 0.0934, 0.9952], ["S", 0.0072, 0.0941, 0.1116], ["Mo", 0.507, 0.7589, 0.0528], ["S", 0.1734, 0.4263, 0.9945], ["S", 0.1741, 0.4259, 0.1121], ["Mo", 0.5071, 0.2604, 0.0528], ["S", 0.1718, 0.9254, 0.9957], ["S", 0.1736, 0.9262, 0.1125], ["Mo", 0.6737, 0.5927, 0.0528], ["S", 0.3396, 0.2592, 0.9945], ["S", 0.3413, 0.2609, 0.1114], ["Mo", 0.8409, 0.9256, 0.0534], ["S", 0.5068, 0.5928, 0.9943], ["S", 0.5071, 0.5927, 0.1115], ["Mo", 0.6765, 0.0943, 0.0538], ["S", 0.3401, 0.7599, 0.9946], ["S", 0.3404, 0.7595, 0.1114], ["Mo", 0.8393, 0.4235, 0.0529], ["S", 0.511, 0.0943, 0.9962], ["S", 0.5067, 0.0938, 0.1113], ["Mo", 0.0068, 0.7596, 0.0536], ["S", 0.6742, 0.426, 0.9939], ["S", 0.6735, 0.4253, 0.1107], ["Mo", 0.0066, 0.261, 0.0534], ["S", 0.6748, 0.9266, 0.9952], ["S", 0.6745, 0.9257, 0.1118], ["O", 0.9632, 0.1531, 0.5333], ["La", 0.7313, 0.8415, 0.6645], ["Sr", 0.122, 0.8969, 0.2578], ["O", 0.1446, 0.2345, 0.854], ["La", 0.9424, 0.9344, 0.5343], ["O", 0.5893, 0.2726, 0.7771], ["O", 0.0505, 0.7356, 0.8922], ["O", 0.6778, 0.8576, 0.5536], ["Sr", 0.3239, 0.4791, 0.8175], ["La", 0.7017, 0.2747, 0.38], ["La", 0.6765, 0.3418, 0.5047], ["Sr", 0.5209, 0.2658, 0.6315], ["Sr", 0.7838, 0.3864, 0.255], ["La", 0.6979, 0.1516, 0.7241], ["O", 0.7305, 0.0406, 0.8645], ["O", 0.266, 0.8459, 0.5748], ["O", 0.8673, 0.2385, 0.3338], ["La", 0.4141, 0.345, 0.4073], ["O", 0.9712, 0.628, 0.2722], ["Sr", 0.4938, 0.8046, 0.2185], ["Sr", 0.4524, 0.7018, 0.3383], ["O", 0.7675, 0.7432, 0.7361], ["La", 0.6749, 0.8143, 0.8112], ["Sr", 0.7604, 0.7095, 0.2815], ["O", 0.7319, 0.0593, 0.6478], ["O", 0.2098, 0.271, 0.3566], ["O", 0.6595, 0.8639, 0.2822], ["O", 0.8743, 0.5728, 0.7826], ["O", 0.5595, 0.2969, 0.322], ["O", 0.1315, 0.4818, 0.5004], ["Sr", 0.1136, 0.4022, 0.3185], ["Sr", 0.1664, 0.582, 0.5877], ["O", 0.9169, 0.8305, 0.6146], ["Sr", 0.873, 0.25, 0.5929], ["La", 0.1571, 0.9056, 0.6379], ["O", 0.251, 0.5198, 0.7331], ["La", 0.0326, 0.5186, 0.7356], ["La", 0.0957, 0.0237, 0.3969], ["O", 0.2239, 0.9432, 0.3435], ["O", 0.3004, 0.1503, 0.2389], ["O", 0.7734, 0.22, 0.4577], ["O", 0.2183, 0.2045, 0.4657], ["La", 0.7262, 0.6904, 0.4205], ["O", 0.1849, 0.0691, 0.572], ["O", 0.5136, 0.5264, 0.4643], ["Sr", 0.8551, 0.1068, 0.2433], ["O", 0.8144, 0.692, 0.5042], ["O", 0.7483, 0.3688, 0.6804], ["O", 0.8996, 0.8516, 0.8423], ["O", 0.5842, 0.8089, 0.4185], ["O", 0.5585, 0.5614, 0.3505], ["O", 0.9283, 0.2678, 0.7548], ["O", 0.8766, 0.464, 0.5551], ["O", 0.4891, 0.1922, 0.4407], ["Sr", 0.5877, 0.1657, 0.8559], ["Sr", 0.1434, 0.596, 0.2198], ["La", 0.5062, 0.9237, 0.5962], ["O", 0.073, 0.6587, 0.6618], ["O", 0.9234, 0.9211, 0.2245], ["O", 0.8284, 0.519, 0.4164], ["O", 0.3514, 0.0318, 0.8974], ["O", 0.4308, 0.7284, 0.8169], ["O", 0.1176, 0.0168, 0.7095], ["O", 0.5561, 0.0241, 0.3577], ["O", 0.3728, 0.5585, 0.5627], ["O", 0.3959, 0.3212, 0.7086], ["O", 0.4613, 0.9906, 0.7883], ["Sr", 0.0138, 0.27, 0.4529], ["O", 0.1794, 0.7576, 0.7633], ["Sr", 0.0062, 0.6296, 0.4852], ["O", 0.479, 0.3373, 0.5516], ["O", 0.126, 0.3481, 0.6255], ["La", 0.2786, 0.8126, 0.8418], ["La", 0.3618, 0.9076, 0.405], ["Sr", 0.3646, 0.6405, 0.4713], ["O", 0.6205, 0.5629, 0.6414], ["La", 0.1087, 0.0284, 0.8804], ["La", 0.3993, 0.7958, 0.7296], ["Sr", 0.7568, 0.9893, 0.3595], ["O", 0.1511, 0.8909, 0.4548], ["O", 0.4353, 0.8968, 0.489], ["La", 0.3313, 0.0495, 0.5127], ["La", 0.6451, 0.4834, 0.7392], ["O", 0.6385, 0.496, 0.2267], ["Sr", 0.4202, 0.3879, 0.2783], ["O", 0.799, 0.3758, 0.8835], ["O", 0.6428, 0.112, 0.2224], ["O", 0.904, 0.8263, 0.3535], ["Sr", 0.0267, 0.6818, 0.3587], ["Sr", 0.9494, 0.2761, 0.847], ["La", 0.6783, 0.9872, 0.4826], ["Sr", 0.3769, 0.5039, 0.6589], ["O", 0.1258, 0.535, 0.8432], ["La", 0.8005, 0.5717, 0.8625], ["La", 0.596, 0.6021, 0.5523], ["La", 0.998, 0.8247, 0.7655], ["La", 0.2239, 0.3029, 0.5481], ["La", 0.354, 0.1103, 0.7492], ["O", 0.307, 0.8467, 0.2317], ["O", 0.1961, 0.9853, 0.8146], ["Sr", 0.8479, 0.5791, 0.6255], ["O", 0.33, 0.5711, 0.2622], ["O", 0.4812, 0.7541, 0.6545], ["O", 0.9833, 0.3546, 0.2351], ["O", 0.8849, 0.9845, 0.4403], ["Sr", 0.1076, 0.2357, 0.7072], ["Sr", 0.4464, 0.0644, 0.2845], ["O", 0.4173, 0.0207, 0.6738], ["O", 0.5991, 0.1493, 0.5587], ["O", 0.236, 0.6582, 0.3854], ["O", 0.5976, 0.5619, 0.8217], ["O", 0.6522, 0.9161, 0.7397], ["H", 0.6037, 0.1199, 0.1911], ["H", 0.6383, 0.5102, 0.1913], ["H", 0.9215, 0.9058, 0.1889], ["H", 0.3026, 0.1581, 0.203], ["H", 0.7316, 0.0157, 0.899], ["H", 0.0565, 0.5448, 0.8626], ["H", 0.3677, 0.0157, 0.9314], ["H", 0.0641, 0.676, 0.9155]]}, "definitions": "The barrier for holes is the channel's valence edge less the insulator's, and that for electrons is the insulator's conduction edge less the channel's. By our own rule, the glass's valence edge passes over one filled level for every 20 anions, which in oxides usually puts it 0.2 to 0.7 eV under the highest, and with nitrogen can put it further. Its conduction edge passes over up to as many empty levels that are spread over fewer than ten atoms.", "notes_on_the_results": {"why_null": "Most of this design's stacks have no gap, so charge can cross their interfaces and pin the line-up. The mean barriers are left null, as are those of each stack with no gap."}, "run_times": ["r²SCAN and HSE06 on the channel in our DFT code, 2 runs (3 to 12 atoms): 8 to 30 s each on 16 vCPUs (AMD EPYC, Intel Xeon).", "melt, quench and vibrations of the glass with PET-MAD, 6 runs (99 atoms): 923 to 1,396 s each on 4 vCPUs (AMD EPYC, Intel Xeon).", "r²SCAN relaxation of the glass in our DFT code, 6 runs (99 atoms): 155 to 805 s each on 16 vCPUs (AMD EPYC, Intel Xeon).", "levels of the glass in our DFT code, once with HSE06 and twice with dielectric-dependent PBE0, 6 runs (99 atoms): 366 to 593 s each on 16 vCPUs (AMD EPYC).", "melt and quench of the film with PET-MAD, 16 runs (120 atoms): 720 to 1,402 s each on 4 vCPUs (AMD EPYC, Intel Xeon).", "relaxation of the sheet on the film with PET-MAD and D3, 16 runs (156 atoms): 242 to 757 s each on 4 vCPUs (AMD EPYC, Intel Xeon).", "r²SCAN+rVV10 relaxation of the stack in our DFT code, 16 runs (156 atoms): 91 to 302 s each on 16 vCPUs (AMD EPYC)."]}